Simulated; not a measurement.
{"formula": "La4PtGa12", "space_group": "Im-3m", "property": "plasma frequency and Fermi velocity", "method": {"name": "r²SCAN", "program": "The DFT code and BoltzTraP2 26.3.1", "known_error": "In our tests on 28 metals, its plasma frequencies missed the measured ones by 13% in the median and were mostly too high, most of all in the magnets Fe and FeSn, at 1.7 and 2.6 times the measured."}, "notes": ["BoltzTraP2 interpolated the bands from 2856 irreducible k-points. The sums over the Fermi surface are at 300 K, without spin–orbit coupling. The plasma frequency is Drude's, unscreened. All electrons are taken to have one mean free path λ, which isn't calculated. Correlations that make electrons heavier are left out."], "values": {"plasma_frequency_eV": 3.53, "rms_fermi_velocity_1e5_m_per_s": 5.87, "resistivity_times_mean_free_path_1e-16_ohm_m2": 24.8}, "structure": {"cell": {"a": 8.882}, "sites": [["La", "8c", 0.25, 0.25, 0.25], ["Pt", "2a", 0, 0, 0], ["Ga", "12d", 0.25, 0, 0.5], ["Ga", "12e", 0.2983, 0, 0]], "relaxed_in": "r²SCAN", "starting_structure": "a calculated one from the Alexandria database"}, "ground_state": {"method": "r²SCAN", "program": "dft", "energy_above_hull_meV_per_atom": 101, "magnetic_order": "none"}, "notes_on_the_results": {"notes": ["On their own k-mesh, these sums have 0.29 states per eV and atom at the Fermi level."]}, "run_times": {"this_property": ["r²SCAN single point with band energies (17 atoms, 5×5×5 k-mesh, bands at 16 k-points): 20 s on 4 vCPUs (Intel Xeon).", "r²SCAN single point with band energies, 13 runs (17 atoms, 5×5×5 k-mesh): from 11 s (bands at 35 k-points) to 3.1 min (bands at 1,428 k-points) on 16 vCPUs (Intel Xeon), summing to 14 min.", "BoltzTraP2, band interpolation and Boltzmann transport, 7 runs (17 atoms): from 4 s (5 bands, 16 irreducible k-points) to 1.8 min (6 bands, 2,856 irreducible k-points) on 4 vCPUs (AMD EPYC), summing to 2.6 min.", "Together these used 4.0 vCPU-hours."]}}